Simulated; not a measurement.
{"formula": "Zn4InGaO7", "space_group": "P6_3/mmc", "property": "surface energy and band edges", "of": {"face": "(0 0 0 1)", "termination": "half a plane of GaO, with O at 1.97 Å beneath it as cut"}, "method": {"name": "r²SCAN on a slab, with HSE06 for the band edges that are marked so", "program": "dft", "known_error": "In our tests on ten faces, ionisation energies were on average 0.4 eV off in HSE06 and 0.8 in r²SCAN, and up to 1.1 and 1.7 too low (MgO), and seven faces' affinities 0.3 and 0.4 eV off on average, and up to 0.9 and 1.2; the surface energy is untested."}, "notes": ["The cut leaves half of one plane on each side, and a face that ends in a whole plane can have very different values.", "The slab is bare and stoichiometric. A learned potential (PET-OMat) chose its cut and starting positions, from which r²SCAN relaxed it, with its middle held. A reconstruction may have been missed.", "The remaining notes are on the crystal's structure and ground state.", "The gap of an oxide of Zn, Cd, In or tetravalent Sn in r²SCAN is often half the real one."], "caution": "Some of these results are doubtful; see the notes after them.", "values": {"surface_energy_J_per_m2": 1.68, "ionisation_energy_eV": 6.27, "electron_affinity_eV": 4.73, "ionisation_energy_hse06_eV": 7.13, "electron_affinity_hse06_eV": 4.34, "gap_at_face_eV": 1.54, "tensile_surface_stress_averaged_over_directions_N_per_m": 3.3, "outer_atoms_move_out_from_slab_middle_A": {"O": 0.6, "Ga": -0.13}}, "structure": {"cell": {"a": 3.279, "c": 32.833}, "sites": [["Zn", "4e", 0, 0, 0.1713], ["Zn", "4f", "1/3", "2/3", 0.0928], ["In", "2a", 0, 0, 0], ["Ga", "2c", "1/3", "2/3", 0.25], ["O", "2b", 0, 0, 0.25], ["O", "4e", 0, 0, 0.1114], ["O", "4f", "1/3", "2/3", 0.0331], ["O", "4f", "1/3", "2/3", 0.19]], "relaxed_in": "r²SCAN", "starting_structure": "a calculated one from the Materials Project", "slab": {"atoms": 104, "thickness_A": 65.7, "surface_cell": {"a": 3.28, "b": 5.68, "gamma": 90.0}}}, "ground_state": {"method": "r²SCAN", "program": "dft", "energy_above_hull_meV_per_atom": 13, "magnetic_order": "none"}, "notes_on_the_results": {"notes": ["Relaxing moves O atoms by up to 1.0 Å, so the values are of a face that has rearranged, and may no longer end as it was cut.", "The cut breaks 21.5 Ga–O (1.89 to 1.97 Å) bonds per nm², besides 10.7 Zn–O (2.58 Å) contacts, for the two new faces together."]}, "run_times": {"this_property": ["The learned potential PET-OMat, first guess at the structure, which DFT may not use (26 atoms): 7 s on 4 vCPUs (Intel Xeon).", "The learned potential PET-OMat, screening and relaxations of candidate slabs, 6 runs: from 10 s (at most 128 atoms) to 9.6 min (at most 200 atoms, 7 faces) on 16 vCPUs (AMD EPYC), summing to 19 min.", "r²SCAN relaxation in a fixed cell, 6 runs (cell with vacuum): from 28 s (52 atoms, 15 k-points, 5 steps) to 3.3 min (286 atoms, 3 k-points, 5 steps) on 16 vCPUs (AMD EPYC), summing to 9.2 min.", "r²SCAN single point, 17 runs: from 13 s (26 atoms, 578 k-points) to 13 min (156 atoms, 34 k-points, cell with vacuum) on 16 vCPUs (AMD EPYC), summing to 45 min.", "r²SCAN single point, 5 runs: from 10 s (26 atoms, 49 k-points) to 45 s (26 atoms, 108 k-points) on 4 vCPUs (AMD EPYC), summing to 2.4 min.", "r²SCAN single point with band energies, 3 runs (cell with vacuum): from 2.5 min (156 atoms, 9 k-points, bands at 16 k-points) to 6.5 min (286 atoms, 4 k-points, bands at 13 k-points) on 16 vCPUs (AMD EPYC), summing to 14 min.", "r²SCAN single point with band energies (26 atoms, 49 k-points, bands at 1 k-point): 11 s on 4 vCPUs (AMD EPYC).", "HSE06 single point (26 atoms, 49 k-points): 24 s on 16 vCPUs (AMD EPYC).", "HSE06 single point, 2 runs (cell with vacuum): 29 min (104 atoms, 5 k-points) and 5.8 h (182 atoms, 3 k-points) on 32 vCPUs.", "HSE06 single point (52 atoms, 12 k-points, cell with vacuum): 8.2 min on 16 vCPUs (AMD EPYC).", "Together these used 228 vCPU-hours.", "These runs were for 6 cuts of its faces together."]}}